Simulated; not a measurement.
{"formula": "NpSi2", "space_group": "I4_1/amd", "property": "Mössbauer parameters", "of": {"nucleus": "237Np"}, "method": {"name": "r²SCAN", "program": "dft", "known_error": "In our tests its isomer shifts missed 6 measured ones by 6 mm/s on average, of a range of 92."}, "notes": ["The parameters are for atoms at rest. They are calculated with harder PAW data than usual. Velocities are for the γ ray of 59.54 keV. The coupling is eQVzz, for the ground level's tabulated quadrupole moment Q of +3886 mb (Stone, IAEA, INDC(NDS)-0833, 2021).", "The isomer shift is against NpAl₂, from the density at the nucleus by a straight line that is fitted to the measured shifts of 6 sites. So few sites, of which only one is in a metal, make the known error itself unsure. The one of Np(VI) was missed by 16 mm/s when it was left out of the fit. We haven't compared this nucleus's calculated couplings with measured ones.", "Spin–orbit coupling is left out, which can move the gradients at and beside Np. In our tests it moved some heavy elements' by next to nothing, and Bi's in Bi₂Se₃ by over half.", "The gradients are those of the magnetic state, whose order, uneven filling of the orbitals or slight distortion can give a site a gradient or an asymmetry that the structure's symmetry forbids.", "The remaining notes are on the crystal's structure and ground state.", "A partly filled 5f shell has several states in r²SCAN, and a calculation can end in one that is up to 0.1 eV per atom above the lowest, with another gap and another ranking of the magnetic orders. In our tests, r²SCAN's volumes for metals with moments on uranium, plutonium or americium ran from 6% too small to 15% too large.", "The ground state's moments on neptunium are the spins alone, without the orbital moments that spin–orbit coupling brings. The real moments on neptunium, and their order, may be quite different, and in many such metals they vanish.", "DFT can miss strong correlation in the 5f bands of neptunium, so the real states at the Fermi level may be quite different.", "r²SCAN can give a metal moments that are too large, or that the real one lacks, and can choose the wrong order."], "caution": "The crystal's structure or ground state is in some doubt; see the notes after the results.", "values": {"sites": {"Np": {"isomer_shift_mm_per_s": 16, "quadrupole_coupling_mm_per_s": null}}}, "structure": {"origin_choice": 2, "cell": {"a": 4.01, "c": 14.166}, "sites": [["Np", "4a", 0, 0.75, 0.125], ["Si", "8e", 0, 0.25, 0.2919]], "relaxed_in": "r²SCAN", "starting_structure": "a calculated one from the Materials Project"}, "ground_state": {"method": "r²SCAN", "program": "dft", "energy_above_hull_meV_per_atom": 0, "magnetic_order": "antiferromagnetic"}, "notes_on_the_results": {"notes": ["At Np the calculation gives a quadrupole coupling eQVzz of +8.85 mm/s, from Vzz = +4.52 along c and η = 0.05, with Vzz in 10²¹ V/m².", "No quadrupole coupling is given as a value, since the f shell may be partly filled, and this calculation can't be relied on for which of its orbitals are filled.", "No hyperfine field is given, since at Np it usually comes mostly from the 5f electrons' orbital moment, which needs spin–orbit coupling.", "The remaining notes are on the crystal's structure and ground state.", "In its magnetic order, a distortion strains the crystal by up to 0.4% and shifts atoms by up to 0.06 Å, which is averaged out in the structure that is given."]}, "run_times": {"this_property": ["r²SCAN single point with electric field gradients, 2 runs (12 atoms, spin-polarised, 800 eV cutoff): 3.1 min (420 k-points) and 5.3 min (840 k-points) on 16 vCPUs (AMD EPYC)."]}}